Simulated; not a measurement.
{"property": "migration barrier of a dopant or an impurity", "host": "CoSi2", "host_structure": "fluorite-type", "guest": "Mo", "defect": "Mo on a site of Co, paired with a vacancy of Co", "definition": "The highest point of the lowest path that was found on which the guest can travel without end in at least one direction, counted from the defect's lowest form (a form is a relaxed local minimum). As for diffusion in equilibrium, the path needn't pass through that form, though a guest that starts there has to get out of it first. Only paths on which the vacancy stays within 5.2 Å of the guest's site count, so the path has any way that the vacancy needs round the guest as well as their exchange. At most one host atom may be on a site of another element, and it has to stay near the guest. It leaves out the energy to form the vacancy.", "method": "Plane-wave PAW DFT in our DFT code, on the host's r²SCAN lattice, with the supercell fixed and all atoms free. Forms were relaxed from many starts and joined by climbing-image elastic bands, in r²SCAN at 420 eV, in 96 sites with 2×2×2 k-points. In all it took 67 relaxations and 89 bands in r²SCAN. r²SCAN's barrier is from single points on the deciding structures, at 520 eV with 5×5×5 k-points. It has no spin polarisation. There is no zero-point, thermal, spin–orbit or added dispersion term.", "known_errors": "r²SCAN missed 10 measured activation energies of solutes in Cu and Al by 0.23 eV on average (at worst 0.56 too low). No other host was checked. The search can miss a lower form or path. A second one, with other random starts and twice the effort, moved 3 of 97 barriers by over 0.1 eV. VASP, on the same structures, came within 0.02 eV of 18 r²SCAN barriers of closed-shell defects in hosts with a gap, on average, and 0.11 at worst.", "migration_barrier_eV": {"r2SCAN": 2.65}, "r2SCAN_barrier_is_for_travel": "in all three dimensions", "highest_hop_in_which_the_guest_moves": {"top_over_the_lowest_form_eV": {"r2SCAN": 2.33}, "top_over_its_own_lower_end_in_r2SCAN_as_relaxed_eV": 2.15}, "directions": {"about": "These are r²SCAN's as relaxed, and those by extent count from form A. Directions and planes are in the conventional cell, and stand for their equivalents, which together may span more dimensions than one path does. All but the lowest had a lighter search, and so are upper bounds.", "r2SCAN_barriers_by_extent_of_travel_eV": {"in all three dimensions": 2.7}}, "path": {"about": "Structures and energies here are r²SCAN's as relaxed, before the final single points, and energies count from form A. A letter stands for all of a form's copies by symmetry, and a hop may be taken either way. Up to five of the lowest forms are listed, with those on the path. Other atoms than those named may lie well off their sites.", "forms": {"A": {"r2SCAN_energy_eV": 0.0, "is": "Mo between the sites, which leaves two sites empty, 3.8 Å apart. Nearest to the guest are 8 Si at 2.41 to 2.54 Å and 5 Co at 2.65 to 2.71 Å."}, "B": {"r2SCAN_energy_eV": 0.24, "is": "Mo between the sites, which leaves two sites empty, 3.8 Å apart. Nearest to the guest are 8 Si at 2.35 to 2.54 Å and at least 4 Co at 2.69 to 2.71 Å."}, "C": {"r2SCAN_energy_eV": 0.53, "is": "Mo 0.7 Å from a site of Co, with a site of Co empty 3.8 Å from its own. Nearest to the guest are 8 Si at 2.38 to 2.77 Å."}, "D": {"r2SCAN_energy_eV": 0.58, "is": "Mo 0.6 Å from a site of Co, with a site of Co empty 3.8 Å from its own. Nearest to the guest are 8 Si at 2.37 to 2.74 Å."}, "E": {"r2SCAN_energy_eV": 0.74, "is": "Mo 0.5 Å from a site of Co, with a site of Co empty 3.8 Å from its own. Nearest to the guest are 6 Si at 2.43 to 2.49 Å and 2 Si at 2.72 Å."}, "F": {"r2SCAN_energy_eV": 1.81, "is": "Mo between the sites, which leaves two sites empty, 3.8 Å apart. Nearest to the guest are 8 Si at 2.35 to 2.51 Å and at least 4 Co at 2.67 to 2.72 Å."}}, "hops": [{"hop": 1, "between": ["A", "F"], "largest_moves": "Co by 2.6 Å", "r2SCAN_energies_along_it_eV": [0.0, 0.44, 1.15, 2.2, 2.7, 2.48, 2.15, 1.91, 1.81], "is_the_highest": true}, {"hop": 2, "between": ["C", "A"], "largest_moves": "Mo by 1.8 Å", "r2SCAN_energies_along_it_eV": [0.53, 0.92, 1.54, 0.99, 0.24, 0.0]}, {"hop": 3, "between": ["C", "B"], "largest_moves": "Mo by 2.6 Å", "r2SCAN_energies_along_it_eV": [0.53, 0.58, 0.76, 0.77, 1.2, 2.39, 1.71, 0.52, 0.24]}], "a_sequence_of_hops_that_repeats": [1, 1, 2, 3, 3, 2], "at_the_highest_saddle": "Nearest to the guest are 8 Si at 2.39 to 2.58 Å and 5 Co at 2.69 to 2.87 Å."}, "r2SCAN_as_relaxed_by_sites_in_the_supercell_eV": {"96": 2.7}, "structures": {"about": "The cells are the host's r²SCAN ones. The atoms are those within 4.5 Å of the guest, in Å from it, as r²SCAN relaxed them. The saddle needn't lie beside the lowest form.", "space_group": "Fm-3m (225)", "conventional_cell_ang": [[5.315, 0.0, 0.0], [0.0, 5.315, 0.0], [0.0, 0.0, 5.315]], "supercell_ang": [[0.0, -10.63, 0.0], [-10.63, 0.0, 0.0], [0.0, 0.0, -10.63]], "lowest_form": ["Mo 0.00 0.00 0.00", "Si 1.48 1.41 1.27", "Si -1.41 -1.48 1.27", "Si 1.47 -1.47 1.24", "Si -1.40 1.40 -1.50", "Si -1.41 -1.43 -1.49", "Si 1.43 1.41 -1.49", "Si 1.43 -1.43 -1.50", "Si -1.49 1.49 1.42", "Co -2.65 0.01 -0.06", "Co -0.01 2.65 -0.06", "Co 2.70 -0.02 -0.12", "Co 0.02 -2.70 -0.12", "Co 0.01 -0.01 -2.71", "Si -1.29 1.28 3.79", "Si -1.29 -1.36 3.90", "Si 1.36 1.29 3.90", "Si 1.34 -1.34 3.91", "Si -1.32 3.99 1.23", "Si -3.99 1.32 1.23", "Si 1.36 4.00 1.23", "Si -4.00 -1.36 1.23", "Si -1.31 -4.03 1.22", "Si 4.03 1.31 1.22", "Si 4.04 -1.34 1.23", "Si 1.34 -4.04 1.23", "Si -3.98 -1.34 -1.42", "Si 1.34 3.98 -1.42", "Si -3.99 1.31 -1.44", "Si -1.31 3.99 -1.44", "Si -1.31 1.31 -4.08", "Si -1.32 -4.04 -1.44", "Si 4.04 1.32 -1.44", "Si 4.03 -1.35 -1.44", "Si 1.35 -4.03 -1.44", "Si 1.35 -1.35 -4.07"], "highest_saddle": ["Mo 0.00 0.00 0.00", "Si -0.89 -1.64 1.50", "Si -1.19 1.44 -1.51", "Si -1.17 -1.50 -1.50", "Si 1.55 1.42 1.31", "Si 1.59 -1.48 1.26", "Si -1.18 1.64 1.53", "Si 1.54 1.41 -1.46", "Si 1.55 -1.44 -1.47", "Co 0.14 2.69 -0.05", "Co 0.18 -0.02 -2.71", "Co 2.75 -0.01 -0.04", "Co 0.21 -2.75 -0.10", "Co -2.48 -0.12 1.44", "Si -1.14 1.35 3.89", "Si -3.87 1.32 -1.43", "Si -3.88 -1.37 -1.40", "Si -3.87 1.53 1.28", "Si -1.14 -1.37 3.99", "Si -1.17 4.03 1.24", "Si 1.48 1.30 3.91", "Si -1.17 -4.05 1.23", "Si 1.44 -1.36 3.92", "Si -1.17 4.00 -1.42", "Si -1.14 1.32 -4.05", "Si -1.17 -1.34 -4.05", "Co -2.50 -2.61 2.59", "Si -1.17 -4.05 -1.41", "Si 1.51 4.00 1.26", "Si 1.48 3.98 -1.41", "Si -4.02 -1.57 1.24"]}, "warnings_in_any_run_including_those_set_aside": {"cutoff_below_recommended": "The cutoff of 420 eV is below the recommended 500 eV.", "neb_end_point": "The first end point is at least 0.441 eV higher than another geometry on the same side of the energy maximum, so the barrier from this end point is underestimated.", "neb_electronic_states": "The barrier may be based on energies from two different electronic states."}, "run_times": ["a stretch of the search, which is many r²SCAN relaxations and elastic bands, in our DFT code, 6 runs (95 atoms): 2,685 to 6,554 s each on 16 vCPUs (AMD EPYC).", "r²SCAN single point, at the higher cutoff and on the finer mesh, in our DFT code, 5 runs (95 atoms): 246 to 334 s each on 16 vCPUs (AMD EPYC)."]}